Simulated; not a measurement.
{"title": "PHC(CH₃)₃* → PH₂* + CH₂C(CH₃)₂(g), at the two atoms of one dimer (Ge–PHC(CH₃)₃ and Ge–H) on otherwise H-covered Ge(001)-2×1", "sort": "β-hydride elimination", "process": "epitaxy on Ge from the vapour, or its doping, pretreatment or contamination", "equation": "PHC(CH₃)₃* → PH₂* + CH₂C(CH₃)₂(g)", "surface": "H-covered Ge(001)-2×1: rows of dimers, eight to a cell. Each dangling bond bears H, except at the reacting site. The site is the two atoms of one dimer (Ge and Ge), of which the first bears PHC(CH₃)₃ and the second H. In the equation, * marks a group on the surface.", "series": [{"series": "β-hydride elimination, as the crystal changes (reaction: PHC(CH₃)₃* → PH₂* + CH₂C(CH₃)₂(g); face: (001)-2×1; cover of the other sites: H; site: the two atoms of one dimer; other atom's group: H)", "what_changes": "the crystal", "here": "Ge, at the two atoms of one dimer (Ge–PHC(CH₃)₃ and Ge–H)"}, {"series": "β-hydride elimination, as the reaction changes (crystal: Ge; face: (001)-2×1; cover of the other sites: H; site: the two atoms of one dimer; other atom's group: H)", "what_changes": "the reaction", "here": "PHC(CH₃)₃* → PH₂* + CH₂C(CH₃)₂(g), at the two atoms of one dimer (Ge–PHC(CH₃)₃ and Ge–H)"}], "method": {"slab": "The slab has 7 atomic layers, and was built at the bulk's r²SCAN+rVV10 lattice constants. Its lowest two layers are held, as is the underside's ending of H. The top's reconstruction and cover were chosen, and weren't tested against others. For this record DFT relaxed all but the 64 held atoms of the slab's 174 (Ge₁₁₂PC₄H₅₇), in a periodic cell of 16.00 by 16.00 Å at 90° (2.56 nm²) that is 27.5 Å high.", "dft": "Plane-wave PAW DFT in our DFT code, with a cutoff of 510 eV (around which the plane waves fade out), the single k-point (0.25, 0.25), Gaussian smearing of 0.02 eV and a dipole correction. Each gas is one molecule in a box, at the same cutoff. Structures were converged on r²SCAN+rVV10's own forces, to 0.03 eV/Å unless a doubt says otherwise, by our optimiser, in which a learned potential only chooses the next point. Each energy is then a single point with a search for lower electronic states, magnetic ones included. The values in HSE06-D3(BJ), rev-vdW-DF2 and RPBE are such single points on r²SCAN+rVV10's structures, and not those methods' own minima or saddles. RPBE has no dispersion term, so can put a state that dispersion binds, as it does a large adsorbed molecule, far too high.", "search": "Paths were searched with the potential PET-MAD (PET-MAD-S 1.6, learned from r²SCAN without spin), with D3(BJ) added. From 3 choices of reacting atoms it relaxed 112 poses with the bonds half made, tried to climb from 22 of them to saddles, and drove the bonds from 10 other starts, and found 6 paths, repeats included. 3 of the lowest paths were then tried in DFT. The record gives one that runs downhill from the gas if there is one, and otherwise the lowest, preferring those without side reactions. Each saddle has a negative curvature in DFT, and was followed down on both sides. A lower path, or another reaction altogether, may exist.", "clusters": "A value “on a cluster” is the slab's in HSE06-D3(BJ), plus the named method's less HSE06-D3(BJ)'s on C4H13GeP, which is cut from each structure around the reacting atoms, with H on its 3 cut bonds. A gas is its own cluster. Those runs are our DFT code's, all-electron and scalar-relativistic, with the functionals in x2c-TZVPPall with added diffuse functions, and with no counterpoise correction. CCSD(T) is on restricted Hartree–Fock orbitals, with a frozen core and frozen natural orbitals, in x2c-TZVPPall, and MP2 adds the step to x2c-QZVPPall with diffuse functions, without extrapolating. Whatever the cluster leaves out, such as most of a molecule's binding by dispersion, stays the hybrid's. As a test of the cut, the change from r²SCAN+rVV10 to HSE06-D3(BJ) in the reaction energy differs by 0.04 eV between cluster and slab, or 3% of that value.", "zero_point_terms": "They are harmonic, from the vibrations of 16 atoms at and around the reacting bonds, with all the others held. Each is for r²SCAN+rVV10's own states, and needn't suit a method whose value is between others.", "warnings": "The optimiser's points go through the program's interface for dynamics, which can warn of a trajectory's energy whenever the search jumps to an unrelated structure. A real change of electronic state at a given structure shows against its single point, and is then listed as a doubt."}, "known_errors": ["Too few measurements were found to check this sort of step. Against 2 barriers to ethylene's leaving from ethyl groups on Si(001), with and without Ge, with zero-point terms added and the lowest of our mechanisms for each, r²SCAN+rVV10 was off by 0.06 eV on average (3% of their mean size), and too high in 1. On the same structures the error was 0.17 eV (9%) in HSE06-D3(BJ), 0.16 eV (8%) in rev-vdW-DF2, 0.59 eV (31%) in RPBE. Both references rest on desorption peaks with an assumed prefactor, and are uncertain by about 15%.", "In 94 random steps of this kind, a second search with two to four times the tries found a path more than 0.1 eV lower, or one with no barrier, in 6, where barriers averaged 1.0 eV. Six slower ones hadn't ended, and neither search can find a mechanism that wasn't among its routes.", "On our structures, mostly of non-metals, VASP's single points repeated 133 of r²SCAN+rVV10's barriers to 0.008 eV on average (1% of their mean size), and 159 reaction energies to 0.012 eV (1%). A finer k-mesh moved such values by under 0.01 eV on average (under 1%), and by 0.17 eV at most.", "Energies are electronic ones, extrapolated to no smearing, with no zero-point, thermal or entropy terms and no spin–orbit coupling. They hold for this slab and coverage, and the slab's size wasn't varied for this case."], "doubts": ["Some of these results are doubtful; see the notes after them."], "reacting_bonds": {"site_and_mechanism": "the group's β H atom goes to the P atom that bore the alkyl", "bonds_to_form": ["H172–P160"], "bonds_to_break": ["C170–H172", "P160–C161"], "bonds_free_to_break_or_stay": ["P160–C170"]}, "outcome": "One saddle was found on the path.", "values": [{"quantity": "barrier", "definition": "The energy of the saddle less that of the surface before the step. The path itself starts 0.05 eV above the latter, and no barrier between those two was calculated.", "eV": {"r²SCAN+rVV10": 2.57, "CCSD(T) on a cluster": null, "HSE06-D3(BJ)": 2.76, "rev-vdW-DF2": 2.45, "RPBE": 2.1, "ωB97M-V on a cluster": null}, "agreement": "The slab's 3 methods with dispersion span 0.31 eV, or 12% of r²SCAN+rVV10's value.", "zero_point_term_to_add_eV": {"r²SCAN+rVV10": -0.17}}, {"quantity": "reverse barrier", "definition": "The energy of the saddle less that of the path's end.", "eV": {"r²SCAN+rVV10": 1.52, "CCSD(T) on a cluster": null, "HSE06-D3(BJ)": 1.71, "rev-vdW-DF2": 1.49, "RPBE": 1.6, "ωB97M-V on a cluster": null}, "agreement": "The slab's 3 methods with dispersion span 0.22 eV, or 14% of r²SCAN+rVV10's value.", "zero_point_term_to_add_eV": {"r²SCAN+rVV10": -0.02}}, {"quantity": "reaction energy", "definition": "The energy of the products apart less that of the surface before the step. It's negative where the step releases energy. The surface after was relaxed from this path's end, and may not be in its lowest form.", "eV": {"r²SCAN+rVV10": 1.24, "CCSD(T) on a cluster": 1.26, "HSE06-D3(BJ)": 1.32, "rev-vdW-DF2": 1.12, "RPBE": 0.26, "ωB97M-V on a cluster": 1.25}, "agreement": "The slab's 3 methods with dispersion agree on the sign, and span 0.20 eV, or 16% of r²SCAN+rVV10's value. RPBE, without dispersion, has the same sign as r²SCAN+rVV10.", "zero_point_term_to_add_eV": {"r²SCAN+rVV10": -0.18}}, {"quantity": "reaction energy before anything leaves", "definition": "The energy of the path's end less that of the surface before the step.", "eV": {"r²SCAN+rVV10": 1.05, "CCSD(T) on a cluster": 1.0, "HSE06-D3(BJ)": 1.05, "rev-vdW-DF2": 0.95, "RPBE": 0.51, "ωB97M-V on a cluster": 1.0}, "agreement": "The slab's 3 methods with dispersion agree on the sign, and span 0.10 eV, or 10% of r²SCAN+rVV10's value. RPBE, without dispersion, has the same sign as r²SCAN+rVV10.", "zero_point_term_to_add_eV": {"r²SCAN+rVV10": -0.15}}, {"quantity": "desorption energy of what leaves", "definition": "The energy of the products apart less that of the path's end. It includes the surface's relaxation afterwards, and no barrier to it was searched for.", "eV": {"r²SCAN+rVV10": 0.2, "CCSD(T) on a cluster": 0.25, "HSE06-D3(BJ)": 0.27, "rev-vdW-DF2": 0.17, "RPBE": -0.24, "ωB97M-V on a cluster": 0.25}, "agreement": "The slab's 3 methods with dispersion agree on the sign, and span 0.10 eV, or 50% of r²SCAN+rVV10's value. RPBE, without dispersion, has the opposite sign to r²SCAN+rVV10.", "zero_point_term_to_add_eV": {"r²SCAN+rVV10": -0.03}}], "rate_constants": {"about": "log₁₀ of rates in s⁻¹ over one saddle at one site, by harmonic transition-state theory. Each takes its method's energies, and r²SCAN+rVV10's quantum vibrations of the atoms that the zero-point terms cover, with those under 50 cm⁻¹ raised to that. The spread is that of the methods with dispersion. It isn't the whole error, since tunnelling, other paths, anharmonic motion and the other atoms' entropy are left out. None is given where a barrier is too low for the theory, or from a molecule that the method binds by under 3kT. They haven't been checked against measurements, and aren't rates of growth or etching.", "tables": [{"of": "From the surface before the step over the saddle.", "rates": [{"celsius": 300, "log10_per_second": {"r²SCAN+rVV10": -6.7, "HSE06-D3(BJ)": -8.4, "rev-vdW-DF2": -5.6, "RPBE": -2.6}, "spread_in_decades": 2.8}, {"celsius": 400, "log10_per_second": {"r²SCAN+rVV10": -3.5, "HSE06-D3(BJ)": -4.9, "rev-vdW-DF2": -2.5, "RPBE": 0.0}, "spread_in_decades": 2.4}, {"celsius": 500, "log10_per_second": {"r²SCAN+rVV10": -1.1, "HSE06-D3(BJ)": -2.3, "rev-vdW-DF2": -0.3, "RPBE": 2.0}, "spread_in_decades": 2.0}]}, {"of": "Backwards from the path's end over the saddle. The molecule can desorb instead, so this doesn't rank gases by how readily they react.", "rates": [{"celsius": 300, "log10_per_second": {"r²SCAN+rVV10": -1.3, "HSE06-D3(BJ)": -2.9, "rev-vdW-DF2": null, "RPBE": null}}, {"celsius": 400, "log10_per_second": {"r²SCAN+rVV10": null, "HSE06-D3(BJ)": -0.7, "rev-vdW-DF2": null, "RPBE": null}}, {"celsius": 500, "log10_per_second": {"r²SCAN+rVV10": null, "HSE06-D3(BJ)": 1.0, "rev-vdW-DF2": null, "RPBE": null}}]}]}, "notes": ["CCSD(T) on a cluster gave no energy for the saddle. A closed shell or a doublet on the cluster can't stand for the slab's spin.", "ωB97M-V on a cluster gave no energy for the saddle. A closed shell or a doublet on the cluster can't stand for the slab's spin."], "states": {"about": "All of these are r²SCAN+rVV10's, unless a key names another method. An atom's number is its place in the cell, and a bonded neighbour is any atom within about 1.3 times the sum of the covalent radii, which at a saddle can be a mere contact. Energies count from the surface before the step, with any arriving gas far away. An imaginary wavenumber is from DFT's curvature along a direction that the optimiser's model gave, so its size is a lower limit. Stiff vibrations are the harmonic ones above 1300 cm⁻¹, of the atoms around the reacting bonds alone. Bader's charges are left out where their basins were doubtful, and on a slab with covalent bonds between like atoms, where their signs can mislead. Löwdin's are on another scale, and are too positive by the electrons that their orbitals miss, as their mean shows. Atoms' moments are Hirshfeld's. A slab's gap and edges are those of the whole thin slab at its k-points, surface states and underside included, so they aren't the material's own. Those points omit Γ, so they can overstate even the slab's gap, and serve only to compare states. Where a molecule has no bound empty level, its LUMO is a state of its box. The dipole is the whole cell's, and is positive where its positive end is on top.", "in_order": [{"state": "the surface before the step", "is": "a minimum", "energy_eV": 0.0, "lengths_Å": {"H172–P160": 3.11, "C170–H172": 1.09, "P160–C161": 1.88, "P160–C170": 2.85}, "bonded_neighbours_Å": {"P160": "H174 1.42, C161 1.88, Ge11 2.32", "C161": "C170 1.53, C166 1.53, C162 1.53, P160 1.88", "C170": "H173 1.09, H172 1.09, H171 1.09, C161 1.53", "H172": "C170 1.09"}, "loewdin_charges_e": {"P160": 0.17, "C161": -0.03, "C170": -0.44, "H172": 0.17, "mean of all atoms": 0.03}, "gap_eV": {"r²SCAN+rVV10": 1.78, "HSE06-D3(BJ)": 2.17}, "band_edges_from_the_vacuum_eV": {"r²SCAN+rVV10": {"highest_filled": -5.02, "lowest_empty": -3.24}, "HSE06-D3(BJ)": {"highest_filled": -5.2, "lowest_empty": -3.03}}, "dipole_e_Å": 0.33}, {"state": "the path's start", "is": "a minimum", "energy_eV": 0.05, "lengths_Å": {"H172–P160": 2.92, "C170–H172": 1.09, "P160–C161": 1.88, "P160–C170": 2.75}}, {"state": "the saddle", "is": "a saddle", "energy_eV": 2.57, "lengths_Å": {"H172–P160": 2.13, "C170–H172": 1.17, "P160–C161": 3.16, "P160–C170": 3.1}, "angles_deg": {"C170–H172–P160": 139, "C161–P160–H172": 40, "C170–P160–H172": 14}, "imaginary_wavenumber_per_cm": 320, "bonded_neighbours_Å": {"P160": "H174 1.43, Ge11 2.28", "C161": "C170 1.43, C162 1.47, C166 1.48", "C170": "H173 1.09, H171 1.09, H172 1.17, C161 1.43", "H172": "C170 1.17"}, "loewdin_charges_e": {"P160": -0.19, "C161": 0.2, "C170": -0.43, "H172": 0.18, "mean of all atoms": 0.03}, "moments_muB": {"cell": 0.0, "P160": -0.41, "C161": 0.35}, "gap_eV": {"r²SCAN+rVV10": 1.0, "HSE06-D3(BJ)": 1.35}, "dipole_e_Å": 0.69}, {"state": "the path's end", "is": "a minimum", "energy_eV": 1.05, "lengths_Å": {"H172–P160": 1.42, "C170–H172": 2.92, "P160–C161": 4.28, "P160–C170": 3.81}, "bonded_neighbours_Å": {"P160": "H172 1.42, H174 1.42, Ge11 2.33", "C161": "C170 1.33, C166 1.50, C162 1.50", "C170": "H173 1.08, H171 1.08, C161 1.33", "H172": "P160 1.42"}, "loewdin_charges_e": {"P160": 0.01, "C161": 0.1, "C170": -0.35, "H172": 0.05, "mean of all atoms": 0.03}, "gap_eV": {"r²SCAN+rVV10": 1.78, "HSE06-D3(BJ)": 2.17}, "dipole_e_Å": 0.33}, {"state": "the surface after the step", "is": "a minimum", "lengths_Å": {"H172–P160": 1.42}, "stiff_vibrations_per_cm": [2362, 2374], "bonded_neighbours_Å": {"P160": "H172 1.42, H174 1.42, Ge11 2.34", "H172": "P160 1.42"}, "loewdin_charges_e": {"P160": 0.01, "H172": 0.04, "mean of all atoms": 0.03}, "gap_eV": {"r²SCAN+rVV10": 1.78, "HSE06-D3(BJ)": 2.17}, "band_edges_from_the_vacuum_eV": {"r²SCAN+rVV10": {"highest_filled": -5.15, "lowest_empty": -3.37}, "HSE06-D3(BJ)": {"highest_filled": -5.33, "lowest_empty": -3.16}}, "dipole_e_Å": 0.14}, {"state": "the leaving gas", "is": "a molecule of C₄H₈", "bonded_neighbours_Å": {"C161": "C170 1.33, C162 1.50, C166 1.50", "C170": "H171 1.08, H173 1.08, C161 1.33"}, "loewdin_charges_e": {"C161": 0.1, "C170": -0.36, "mean of all atoms": 0.04}, "homo_lumo_gap_eV": {"r²SCAN+rVV10": 5.8, "HSE06-D3(BJ)": 6.17}}]}, "structures": {"about": "Positions in Å of the reacting groups and the atoms that hold them, with the vacuum along +z. The slab is periodic in its plane, so two bonded atoms may be printed a cell apart. The minima and saddles are r²SCAN+rVV10's.", "the path's start": "Ge11 8.69 8.03 15.36; P160 7.48 8.53 17.29; C161 7.54 7.04 18.43; C162 8.92 6.39 18.50; H163 8.89 5.52 19.17; H164 9.25 6.03 17.52; H165 9.66 7.09 18.88; C166 7.13 7.54 19.82; H167 7.06 6.69 20.51; H168 7.86 8.24 20.22; H169 6.15 8.03 19.79; C170 6.49 6.05 17.91; H171 6.47 5.15 18.54; H172 5.49 6.49 17.93; H173 6.69 5.74 16.89; H174 8.54 9.27 17.89", "the saddle": "Ge11 8.69 8.02 15.42; P160 7.72 8.16 17.48; C161 6.49 5.87 19.29; C162 7.60 4.96 19.63; H163 7.19 4.12 20.22; H164 8.06 4.52 18.74; H165 8.35 5.44 20.25; C166 6.03 6.87 20.27; H167 5.08 6.54 20.72; H168 6.75 7.05 21.07; H169 5.80 7.82 19.76; C170 5.79 5.80 18.04; H171 4.71 5.96 18.13; H172 6.12 6.76 17.47; H173 6.02 4.94 17.42; H174 7.97 9.57 17.50", "the path's end": "Ge11 8.76 8.02 15.35; P160 8.08 8.26 17.57; C161 5.85 4.97 19.16; C162 6.57 3.73 19.57; H163 5.91 3.08 20.16; H164 6.91 3.16 18.71; H165 7.43 3.96 20.20; C166 5.32 5.82 20.28; H167 4.61 5.25 20.89; H168 6.13 6.13 20.95; H169 4.82 6.71 19.91; C170 5.69 5.31 17.88; H171 5.16 6.22 17.60; H172 8.16 6.88 17.86; H173 6.08 4.70 17.08; H174 6.70 8.20 17.26"}, "notes_on_the_results": {"doubts": ["Another proposed path, which might be lower, came to nothing in DFT. It reacted in another way first.", "The single point of the saddle, whose energy is the one used, lies 0.10 eV below the run that made its structure, so the two are probably in different electronic states."]}, "run_times": ["relaxations with the learned potential PET-MAD and D3(BJ) (174 atoms): 77 s on 8 vCPUs (AMD EPYC).", "search for the step's paths with the learned potential PET-MAD and D3(BJ) (174 atoms): 3,836 s on 16 vCPUs (Intel Xeon).", "r²SCAN+rVV10 relaxation in our DFT code, with the learned potential PET-MAD choosing the steps, 2 runs (162 to 174 atoms): 180 to 215 s each on 16 vCPUs (AMD EPYC, Intel Xeon).", "r²SCAN+rVV10 single point in our DFT code, with a search for lower electronic states, 5 runs (162 to 174 atoms): 550 to 944 s each on 16 vCPUs (AMD EPYC, Intel Xeon, Intel Xeon Platinum 8259CL).", "r²SCAN+rVV10 search for saddles and their ends in our DFT code, with the learned potential PET-MAD choosing the steps, 2 runs (174 atoms): 8,324 to 54,089 s each on 16 vCPUs (AMD EPYC, Intel Xeon).", "r²SCAN+rVV10 relaxation of a molecule in our DFT code, with the learned potential PET-MAD choosing the steps (12 atoms): 31 s on 8 vCPUs (Intel Xeon).", "r²SCAN+rVV10 single point of a molecule in our DFT code, with a search for lower electronic states (12 atoms): 46 s on 8 vCPUs (Intel Xeon).", "rev-vdW-DF2 single point of a molecule in our DFT code, with a search for lower electronic states (12 atoms): 50 s on 8 vCPUs (Intel Xeon).", "RPBE single point of a molecule in our DFT code, with a search for lower electronic states (12 atoms): 31 s on 8 vCPUs (Intel Xeon).", "HSE06-D3(BJ) single point of a molecule in our DFT code, with a search for lower electronic states (12 atoms): 60 s on 8 vCPUs (Intel Xeon).", "rev-vdW-DF2 single point in our DFT code, with a search for lower electronic states (174 atoms): 174 s on 16 vCPUs (AMD EPYC).", "RPBE single point in our DFT code, with a search for lower electronic states (174 atoms): 295 s on 16 vCPUs (Intel Xeon 6975P-C).", "HSE06-D3(BJ) single point in our DFT code, with a search for lower electronic states (174 atoms): 57 s on one H100.", "rev-vdW-DF2 single points on 3 structures in our DFT code, with a search for lower electronic states (174 atoms): 893 s on 16 vCPUs (AMD EPYC).", "RPBE single points on 3 structures in our DFT code, with a search for lower electronic states (174 atoms): 1,200 s on 16 vCPUs (Intel Xeon).", "HSE06-D3(BJ) single points on 3 structures in our DFT code, with a search for lower electronic states (174 atoms): 135 s on one H100.", "r²SCAN+rVV10 force constants by finite differences in our DFT code, 4 runs (162 to 174 atoms): 1,206 to 11,694 s each on 16 vCPUs (Intel Xeon, Intel Xeon Platinum 8259CL).", "r²SCAN+rVV10 force constants by finite differences in our DFT code (12 atoms): 442 s on 8 vCPUs (Intel Xeon).", "single points of a molecule or a capped cluster in HSE06-D3(BJ), ωB97M-V, r²SCAN+rVV10, in a triple-zeta basis, in our DFT code, 4 runs (7 to 19 atoms): 5 to 32 s each on 8 vCPUs (AMD EPYC, Intel Xeon).", "CCSD(T) of a molecule or a capped cluster in a triple-zeta basis, with MP2 in a quadruple-zeta one, in our DFT code, 2 runs (19 atoms): 62 to 63 s each on 16 vCPUs (AMD EPYC 9755, Intel Xeon 6975P-C).", "CCSD(T) of a molecule or a capped cluster in a triple-zeta basis, with MP2 in a quadruple-zeta one, in our DFT code, 2 runs (7 to 12 atoms): 11 to 23 s each on 8 vCPUs (AMD EPYC)."]}